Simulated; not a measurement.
{"formula": "AuOF", "space_group": "R-3", "property": "point defect", "of": {"defect": "S on F's site"}, "method": {"name": "r²SCAN supercell at one k-point, searched from several starting structures in PBEsol, corrected for its size, and set against HSE06's band edges", "program": "VASP 6.6.1, with our DFT code for the band edges and the permittivity, and pydefect 0.10.1 for the correction", "known_error": "Twenty-four acceptors' levels were 0.26 eV from measured ones on average, and mostly too deep; formation energies were 0.5 eV off for Schottky and Frenkel pairs, nearly all in halides, and a like calculation of neutral oxygen vacancies was 0.8 eV off."}, "notes": ["Charges from +3 to −1 were calculated, in a supercell of 72 atoms whose images lie 11.3 Å apart. There, at one mean-value k-point, away from Γ, VASP relaxed 18 defect structures with PBEsol, and then, with r²SCAN, the best at each charge that the defect held. A relaxation stops, often at its first step in the second functional, once it is predicted to gain under 4 meV more in the first or 8 meV in the second, and that gain is counted. One that runs out of steps may have up to 50 meV left. The size correction (after Kumagai and Oba) uses a static permittivity of 4.9 to 5.1 by axis.", "The remaining notes are on the crystal's structure and ground state.", "In our tests on compounds of Rh, Ir, Pd, Pt or Au with oxygen or a halogen, the gap in r²SCAN was typically 30 to 50% narrower than HSE06's, which may itself be too wide."], "caution": "Some of these results are doubtful; see the notes after them.", "values": {"host_band_gap_eV": 3.23, "stable_charges": [1, 0, -1], "transition_levels": [{"charges": "+1/0", "above_valence_band_eV": 1.34, "below_conduction_band_eV": 1.88}, {"charges": "0/-1", "above_valence_band_eV": 3.07, "below_conduction_band_eV": 0.16}], "formation_energy_with_fermi_level_at_valence_band_top_eV": {"+1": 4.36, "0": 5.7, "-1": 8.77}, "formation_energy_with_fermi_level_in_mid_gap_eV": 5.7, "growth_for_these_energies": {"chemical_potentials_from_elements_at_0_K_eV": {"S": -4.3, "F": -1.56}, "in_equilibrium_with": ["elemental Au", "solid Au₃F₈ from the Materials Project", "solid SO₂F₂ from the Materials Project"]}, "unpaired_electrons": {"+1": 2, "0": 1, "-1": 0}, "capture_of_a_carrier": {"charge_before": -1, "captures": "hole", "zero_phonon_line_eV": 3.07, "relaxation_energy_eV": 0.14, "mean_phonon_energy_meV": 38, "huang_rhys_factor": 3.8, "classical_barrier_to_nonradiative_capture_eV": 14.9, "emission_peak_if_radiative_eV": 2.92, "emission_width_at_300_K_eV": 0.22}}, "structure": {"cell": {"a": 13.35, "c": 6.239}, "sites": [["Au", "18f", 0.0537, 0.4658, 0.1795], ["O", "18f", 0.0054, 0.5837, 0.1201], ["F", "18f", 0.0725, 0.2136, 0.7899]], "relaxed_in": "r²SCAN", "starting_structure": "a guess, made by putting other elements into another crystal's structure, and relaxing or resizing it with learned potentials"}, "ground_state": {"method": "r²SCAN", "program": "our DFT code", "energy_above_hull_meV_per_atom": 0, "magnetic_order": "none"}, "notes_on_the_results": {"notes": ["Aligned by the mean electrostatic potential, HSE06's valence-band top lies 0.87 eV below r²SCAN's, and its conduction-band bottom 0.53 eV above r²SCAN's, whose gap is 1.83 eV with the supercell's settings. These values leave out spin–orbit coupling, which narrows the ground state's gap by 0.03 eV. Unless it is said below, a deep level stays put while those edges move, so its depth changes by that edge's shift.", "At a charge of −1, it has 1 Au at 2.24 Å, where F had 1 Au at 1.92 Å, and lies 0.4 Å off the site. At a charge of 0, with one unpaired electron and 81% of the atoms' spin on one S, it has 1 Au at 2.25 Å, where F had 1 Au at 1.92 Å, and lies 0.5 Å off the site. At a charge of +1, with two unpaired electrons and 71% of the atoms' spin on one S, it has 1 Au at 2.24 Å, where F had 1 Au at 1.92 Å, and lies 0.4 Å off the site.", "By these energies the crystal can't form from F₂ and O₂ at 1000 K and 1 bar (−1.09 eV for F and −1.10 eV for O), so the growth that needs the least of those gases is taken, whether or not it is the best.", "At a charge of −1 the defect can capture a hole from the valence-band top, which frees 3.07 eV. The atoms then move, by 1.6 amu^½ Å in mass-weighted distance, and give 0.14 eV to phonons, so the emission peaks at 2.92 eV. Of that relaxation, 0.06 eV is the correction for the cell's size, mostly for the ions' polarisation beyond it. The motion and its forces are only those within the cell. By the forces that set off that motion, the phonons' mean energy is 38 meV, and so the Huang–Rhys factor is 3.8. That makes the band 0.17 eV wide at half its height in the cold, and 0.22 eV at 300 K. The two states' parabolas cross 14.9 eV up, which is the classical barrier to capture without light. Any error in HSE06's gap passes into these energies. Stiff modes rule the phonons' mean energy, so the Huang–Rhys factor is a lower bound. In our tests in GaN, this method's emission peaks were 0.15 to 0.9 eV too low.", "Not every starting structure settled in the search for a distortion that traps a hole at a charge of −1, so a lower state at a charge of 0 may have been missed.", "These further numbers aren't settled. At a charge of 0 the search for a trapped hole found one that is bound by 2.29 eV, but its level reached the gap's other edge, where this method can't follow it. The distortion that traps the hole costs 0.08 eV, so that its light would peak at 0.85 eV.", "These numbers aren't settled, and are only for information. With the Fermi level at the valence-band top, the formation energy came out at 5.21 eV at a charge of +2.", "With the Fermi level at the valence-band top, the formation energy is 8.51 eV at a charge of +3. By these runs that charge is never stable, and in a larger cell the defect may not keep it.", "The supercell's shape and volume were held, and the strain around this S reaches its images, so the formation energies may be too high or too low.", "The level (0/−1) lies inside r²SCAN's own conduction band, and would leave the gap if it moved with that edge to HSE06's. Each charge's spin was chosen at a k-point that splits degenerate levels, and in PBEsol unless another came close there, so a higher one may be the true one. Only the nearest neighbours are listed, so longer bonds may be left out. HSE06 often makes so wide a gap too narrow, by a few tenths of an eV or, in the widest, by over 2 eV, so levels may lie further from one edge or both than is given, and one just inside the true gap may be missed. The edges' error also passes into the formation energies of charged states, and of those with a shallow or localised carrier."]}, "run_times": {"this_property": ["Our DFT code, r²SCAN single point (18 atoms, 32 k-points): 9 s on 4 vCPUs (AMD EPYC).", "Our DFT code, HSE06 single point with band energies (18 atoms, 32 k-points, bands at 2 k-points): 71 s on 16 vCPUs (AMD EPYC).", "Our DFT code, r²SCAN single point with band energies (18 atoms, 80 k-points, bands at 4 k-points): 12 s on 4 vCPUs (AMD EPYC).", "Our DFT code, r²SCAN DFPT Γ-point phonons, permittivity and Born charges with their ground state (18 atoms, 54 k-points, further k-points of its own for the field's response): 44 s on 16 vCPUs (AMD EPYC).", "pydefect, finite-size charge corrections, 27 runs: 2 to 4 s each on 4 vCPUs, summing to 64 s.", "Its runs, timed or not, include those on the perfect crystal, and any on an element, but not those behind its hull of competing phases."]}}